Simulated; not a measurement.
{"formula": "Cs2Pb2Br5F", "space_group": "Amm2", "property": "band gap", "method": {"name": "HSE06, without phonons or spin–orbit coupling, but for the values that name the coupling", "program": "dft", "known_error": "In our tests on ten halides of Tl or Pb, HSE06 without spin–orbit coupling missed the measured gap by 0.3 eV on average, either way."}, "notes": ["The change that spin–orbit coupling makes to the gap is from HSE06 made self-consistent with it.", "In our tests on five halides of Tl or Pb, HSE06's gap with the coupling was 0.4 to 1.0 eV narrower than the measured one.", "Coordinates of k are in the reciprocal axes of the conventional cell."], "caution": "The crystal's structure or ground state is in some doubt; see the notes after the results.", "values": {"band_gap_eV": 2.73, "gap_type": "indirect", "valence_top_at": "zone-boundary point k = (0.5, 0, 0)", "conduction_bottom_at": "zone-boundary point k = (0.5, 0, 1)", "least_direct_gap_eV": 2.76, "least_direct_gap_at": "zone-boundary point k = (0.5, 0, 0)", "band_gap_with_spin_orbit_eV": 1.68, "gap_type_with_spin_orbit": "indirect, but nearly direct", "least_direct_gap_with_spin_orbit_eV": 1.7}, "structure": {"cell": {"a": 5.93, "b": 10.305, "c": 11.719}, "sites": [["Cs", "2a", 0, 0, 0], ["Cs", "2a", 0, 0, 0.4361], ["Pb", "4e", 0.5, 0.21, 0.6848], ["Br", "2b", 0.5, 0, 0.2322], ["Br", "4d", 0, 0.2104, 0.7037], ["Br", "4e", 0.5, 0.2052, 0.9476], ["F", "2b", 0.5, 0, 0.6084]], "relaxed_in": "r²SCAN+rVV10", "starting_structure": "a calculated one, made by putting other elements into a structure from the Materials Project or the Crystallography Open Database and relaxing it with the learned potential PET-OMat"}, "ground_state": {"method": "r²SCAN+rVV10", "program": "dft", "energy_above_hull_meV_per_atom": 40, "band_gap_eV": 2.35, "band_gap_with_spin_orbit_eV": 1.38, "magnetic_order": "none"}, "notes_on_the_results": {"notes": ["The remaining notes are on the crystal's structure and ground state.", "The crystal's relaxation moved far from the starting structure."]}, "run_times": {"this_property": ["HSE06 single point with band energies, 2 runs (10 atoms): 8 s (3×3×3 k-mesh, bands at 3 k-points) and 9 s (36 k-points, bands at 5 k-points) on 16 vCPUs (AMD EPYC).", "HSE06+SOC single point with band energies (10 atoms, 3×3×3 k-mesh, bands at 3 k-points): 2.9 min on 16 vCPUs (Intel Xeon).", "Together these used 50 vCPU-minutes."]}}